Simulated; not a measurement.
{"material": "rutile TiO₂ with 1 Sr for Ti and 1 O vacancy in 8 formula units, in the lowest arrangement found, stress-free", "wanted": "its energy against competing phases", "series": ["rutile TiO₂ with 1 M for Ti and 1 O vacancy in 8 formula units, in the lowest arrangement found, stress-free: M changes", "rutile TiO₂ with n times 1 Sr for Ti and 1 O vacancy, in the lowest arrangement found, stress-free: the share changes", "rutile TiO₂ with 1 Sr for Ti in 8 formula units, made neutral, in the lowest arrangement found, stress-free: what makes it neutral changes"], "method": "Plane-wave PAW DFT in VASP 6.6.1 (a patched build, r10 and r13), at 0 K and without spin, in a neutral periodic cell, Ti₇SrO₁₅. It has a cutoff of 600 eV, mostly the GW potentials, a correction for Pulay stress, and 16 k-points, moved a quarter of a step off Γ. The learned potential PET-MAD relaxed all 5 distinct arrangements of the added and missing atoms. It then searched for distortions from 184 shaken starts, and PBEsol relaxed its lowest minimum. The arrangements had two searches, of which the second and longer favoured symmetric ones, and replaced the first only if PBEsol put it 3 meV per formula unit lower. Each functional relaxed the atoms and the lattice itself, and went on downhill wherever a vibration at Γ was unstable, alone or with a strain, whose stiffness was taken from the learned potential. So only distortions with this cell's period were tried. Each other phase has its own search and relaxations, in a cell and on a k-mesh of its own. The α-PbO₂-type and brookite cells had no test of their vibrations in DFT. For the brookite cell, each functional relaxed PBEsol's lowest form and at least one other, which PBEsol put within 20 meV per formula unit of its lowest, or within 5 meV for each 1% less volume, and which was over 2% denser or the first search's lowest. Each kept its own lowest that was still that phase. In the LDA the kept form came from a start that PBEsol had put higher. The other functionals then relaxed each such form too, and took it if it was lower and still that phase. Since the functionals then had different forms of the α-PbO₂-type cell, r²SCAN+rVV10, PBEsol and the LDA each relaxed another functional's form too. Since the functionals then had different forms of the brookite cell, the LDA relaxed another functional's form too. That gave no minimum of this phase over 0.5 meV per formula unit below the one that each functional already had, which may be such a form itself. HSE06's energies are for the r²SCAN+rVV10 structures, as PBEsol's on a fine k-mesh plus the hybrid's change from it on a coarse one. For the α-PbO₂-type and brookite cells it has the lower of two: on the form that r²SCAN+rVV10 kept, and on that functional's relaxation of the one that PBEsol had chosen.", "definitions": "A formula unit is that of the undoped host, TiO₂, with its share of any added or missing atoms. Energies have no zero-point or thermal part, and no surfaces. A cell's framework is the bonds of the cations on Ti's sites, up to 1.3 times each one's mean length. The cell counts as its phase while it keeps most of the ideal framework's bonds, gains few others, and keeps roughly its shape, so it may be tilted, distorted, or rebuilt around a dopant. Coordinations are Hoppe's effective ones.", "known_errors": ["Against measurements, where the first method is judged by marks that were set beforehand.", "The enthalpy from undoped rutile to anatase, brookite and α-PbO₂-type TiO₂, in r²SCAN+rVV10, PBEsol, the LDA and HSE06: 3 changes are off by 169%, 287%, 240% and 305% of their mean size (mark 50%); the sign is right in 0, 0, 0 and 0 of 3 (mark 100%). That misses.", "Every method here puts undoped anatase, brookite and α-PbO₂-type TiO₂ below rutile, though all three are measured to lie above it.", "In four cases, finer k-meshes moved these energies by up to 1.5 meV per formula unit (6% of that difference), and HSE06's by up to 4 meV (1% of that one).", "A doped cell is one arrangement, and not an average over them. So the arrangement, and the cell's shape, can decide the sign of a change, and of a trend with the share.", "The learned potential slightly favours polar forms. Of the first 135 cells that were searched again from another seed, two ended lower, by 1 and 4 meV per formula unit. "], "doubts": ["Some of these results are doubtful; see the notes after them."], "the anatase phase's energy over the rutile one's, in meV per formula unit": {"r²SCAN+rVV10": -90.8, "PBEsol": -87.4, "LDA": -92.7, "HSE06": -92.7, "methods_agree_on_the_sign": "yes"}, "the α-PbO₂-type phase's energy over the rutile one's, in meV per formula unit": {"r²SCAN+rVV10": -145.0, "PBEsol": -85.5, "LDA": -141.5, "HSE06": -54.8, "methods_agree_on_the_sign": "yes"}, "the brookite phase's energy over the rutile one's, in meV per formula unit": {"PBEsol": -45.1, "HSE06": -36.2, "methods_agree_on_the_sign": "yes"}, "changes": {"from": "rutile TiO₂, stress-free", "the anatase phase's energy over the rutile one's, in meV per formula unit": {"r²SCAN+rVV10": -86.5, "PBEsol": -24.6, "LDA": -58.1, "HSE06": -1.4, "methods_agree_on_the_sign": "too close to tell"}, "the α-PbO₂-type phase's energy over the rutile one's, in meV per formula unit": {"r²SCAN+rVV10": -118.4, "PBEsol": -63.1, "LDA": -113.0, "HSE06": -48.6, "methods_agree_on_the_sign": "yes"}, "the brookite phase's energy over the rutile one's, in meV per formula unit": {"r²SCAN+rVV10": -75.6, "PBEsol": -3.8, "LDA": -75.7, "HSE06": 4.6, "methods_agree_on_the_sign": "no"}}, "each_phase_in_r²SCAN+rVV10": {"rutile": {"space_group": "Cm", "a_b_c_A": [4.918, 4.918, 3.004], "volume_per_formula_unit_A3": 35.78, "mean_bond_A_and_coordination": {"Ti": [1.9, 4.9], "Sr": [2.439, 5.8]}, "framework's_bonds": {"ideal": 45, "lost": 2, "new": 0}, "largest_shift_from_an_ideal_site_A": 0.61, "HSE06_gap_eV": 4.27}, "anatase": {"space_group": "P1", "a_b_c_A": [3.599, 3.808, 10.497], "volume_per_formula_unit_A3": 35.64, "mean_bond_A_and_coordination": {"Ti": [1.895, 4.9], "Sr": [2.493, 6.4]}, "framework's_bonds": {"ideal": 45, "lost": 4, "new": 3}, "largest_shift_from_an_ideal_site_A": 1.41, "HSE06_gap_eV": 4.14}, "α-PbO₂-type": {"space_group": "P1", "a_b_c_A": [4.649, 5.403, 5.081], "volume_per_formula_unit_A3": 31.76, "mean_bond_A_and_coordination": {"Ti": [1.919, 5.1], "Sr": [2.566, 7.5]}, "framework's_bonds": {"ideal": 45, "lost": 1, "new": 7}, "largest_shift_from_an_ideal_site_A": 1.1, "HSE06_gap_eV": 4.26}, "brookite": {"space_group": "P1", "a_b_c_A": [9.585, 5.18, 5.048], "volume_per_formula_unit_A3": 31.24, "mean_bond_A_and_coordination": {"Ti": [1.934, 5.3], "Sr": [2.608, 8.9]}, "framework's_bonds": {"ideal": 45, "lost": 0, "new": 7}, "largest_shift_from_an_ideal_site_A": 1.1, "HSE06_gap_eV": 3.95}}, "notes_on_the_results": {"doubts": ["From some starts the learned potential relaxed the rutile cell into another structure, which it put about 14 meV per formula unit lower, so that cell is probably only metastable.", "From some starts the learned potential relaxed the anatase cell into another structure, which it put about 16 meV per formula unit lower, so that cell is probably only metastable.", "The anatase cell may be better seen as another phase, since in r²SCAN+rVV10 1 of its Ti's octahedra has twisted into a trigonal prism.", "The anatase cell is partly rebuilt, since its framework has 3 bonds that the ideal phase lacks.", "The α-PbO₂-type cell ends in another form in r²SCAN+rVV10 than in PBEsol and the LDA, so their values are for different structures, in which some distances differ by about 0.5 Å or more, even at one volume.", "The α-PbO₂-type cell is partly rebuilt, since in r²SCAN+rVV10 its framework has 7 bonds that the ideal phase lacks.", "The α-PbO₂-type cell is partly rebuilt, since in PBEsol and the LDA its framework has 6 bonds that the ideal phase lacks.", "The α-PbO₂-type cell is at the edge of what counts as that phase, since in r²SCAN+rVV10, PBEsol and the LDA its bonds or its shape have changed by more than the search itself allowed.", "The brookite cell ends in another form in PBEsol than in r²SCAN+rVV10 and the LDA, so their values are for different structures, in which some distances differ by about 1.0 Å or more, even at one volume.", "From some starts the learned potential relaxed the brookite cell into another structure, which it put about 68 meV per formula unit lower, so that cell is probably only metastable.", "The brookite cell is partly rebuilt, since in r²SCAN+rVV10 and the LDA its framework has 7 bonds that the ideal phase lacks.", "The brookite cell is partly rebuilt, since in PBEsol its framework has 2 bonds that the ideal phase lacks.", "The brookite cell is at the edge of what counts as that phase, since in r²SCAN+rVV10 and the LDA its bonds or its shape have changed by more than the search itself allowed.", "The functionals end in different forms of the brookite cell, whose framework's bonds number 52 in r²SCAN+rVV10, 47 in PBEsol and 52 in the LDA.", "HSE06's energy for the brookite cell isn't for the form that r²SCAN+rVV10 kept, but for another of that functional's relaxed forms, which HSE06 puts 53 meV per formula unit lower."]}, "run_times": ["a search with the learned potential PET-MAD, 4 runs (23 atoms): 128 to 169 s each on 16 vCPUs (AMD EPYC).", "a search with the learned potential PET-MAD, 4 runs (23 atoms): 163 to 242 s each on 32 vCPUs (AMD EPYC, Intel Xeon).", "PBEsol relaxation in VASP, 13 runs (23 atoms): 89 to 489 s each on 16 vCPUs (AMD EPYC, Intel Xeon).", "PBEsol forces on displaced atoms in VASP, 11 runs (23 atoms): 910 to 1,777 s each on 16 vCPUs (AMD EPYC, Intel Xeon).", "r²SCAN+rVV10 relaxation in VASP, 8 runs (23 atoms): 306 to 1,230 s each on 16 vCPUs (AMD EPYC, Intel Xeon).", "PBEsol permittivity and Born charges by perturbation theory in VASP, 3 runs (23 atoms): 577 to 973 s each on 16 vCPUs (AMD EPYC, Intel Xeon).", "r²SCAN+rVV10 forces on displaced atoms in VASP, 10 runs (23 atoms): 631 to 1,531 s each on 16 vCPUs (AMD EPYC, Intel Xeon).", "LDA relaxation in VASP, 7 runs (23 atoms): 53 to 799 s each on 16 vCPUs (AMD EPYC, Intel Xeon).", "LDA forces on displaced atoms in VASP, 8 runs (23 atoms): 104 to 898 s each on 16 vCPUs (AMD EPYC, Intel Xeon).", "r²SCAN+rVV10 relaxation under constant forces in VASP, 4 runs (23 atoms): 753 to 2,178 s each on 16 vCPUs (AMD EPYC, Intel Xeon).", "r²SCAN+rVV10 levels on a fine mesh in VASP (23 atoms): 467 s on 16 vCPUs (Intel Xeon).", "PBEsol relaxation under constant forces in VASP, 2 runs (23 atoms): 576 to 644 s each on 16 vCPUs (AMD EPYC).", "PBEsol levels on a fine mesh in VASP, 7 runs (23 atoms): 170 to 448 s each on 16 vCPUs (AMD EPYC, Intel Xeon).", "LDA permittivity and Born charges by perturbation theory in VASP (23 atoms): 1,023 s on 16 vCPUs (Intel Xeon).", "LDA relaxation under constant forces in VASP, 2 runs (23 atoms): 408 to 515 s each on 16 vCPUs (AMD EPYC).", "LDA levels on a fine mesh in VASP (23 atoms): 558 s on 16 vCPUs (AMD EPYC).", "HSE06 single point in VASP, 6 runs (23 atoms): 436 to 763 s each on 32 vCPUs (AMD EPYC, Intel Xeon).", "dielectric-dependent hybrid single point in VASP (23 atoms): 668 s on 32 vCPUs (AMD EPYC).", "a relaxation with the learned potential PET-MAD, 4 runs (23 atoms): 32 to 54 s each on 8 vCPUs (AMD EPYC, Intel Xeon)."]}